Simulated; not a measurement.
{"formula": "Ni3GeSe2S2", "space_group": "C2", "property": "effective masses", "method": {"name": "r²SCAN without spin–orbit coupling or phonons, as the bare bands' conductivity masses, averaged over each edge's carriers at 300 K", "program": "The DFT code and BoltzTraP2 26.3.1", "known_error": "Our tests don't cover masses that fail their checks, or that are from a gap under 0.1 eV."}, "notes": ["Carrier masses, by BoltzTraP2 on the DFT code's bands in r²SCAN without spin–orbit coupling, whose gap is 0.08 eV. They are averaged over the carriers in all of a band edge's valleys at 300 K, with one relaxation time. The figures in these notes are only a guide, and aren't given as values.", "The remaining notes are on the crystal's structure and ground state.", "r²SCAN's large moments can open a gap in a chalcogenide or pnictide of Fe, Co or Ni that is really a metal, as FeSe is, though a real gap may also be over twice as wide.", "r²SCAN can choose the wrong magnetic order, or give one to a crystal that really has none."], "caution": "Some of these results are doubtful; see the notes after them.", "structure": {"cell": {"a": 11.891, "b": 5.171, "c": 5.372, "beta": 115.61}, "sites": [["Ni", "2a", 0, 0, 0], ["Ni", "4c", 0.2483, 0.4447, 0.2158], ["Ge", "2b", 0, 0.4591, 0.5], ["Se", "4c", 0.1311, 0.7249, 0.3631], ["S", "4c", 0.1257, 0.2086, 0.8657]], "relaxed_in": "r²SCAN", "starting_structure": "a calculated one from the Open Quantum Materials Database"}, "values": {"electron_mass_mₑ": null, "hole_mass_mₑ": null}, "ground_state": {"method": "r²SCAN", "program": "dft", "energy_above_hull_meV_per_atom": 84, "magnetic_order": "antiferromagnetic"}, "notes_on_the_results": {"notes": ["Electrons: 1.10 mₑ at 8° from a, 2.45 along b and 10.3 at 8° from the normal to the ab plane, with a harmonic mean of 2.12. Their density-of-states mass, with all bands and valleys, is 4.45 mₑ. At the edge's own wavevector, the next band of its spin lies 0.32 eV higher. Among the states within 0.1 eV of the edge, that vertical distance falls to about 0.14 eV.", "Holes: 1.03 mₑ at 5° from the normal to the bc plane, 2.70 at 5° from c and 2.91 along b, with a harmonic mean of 1.78. Their density-of-states mass, with all bands and valleys, is 4.96 mₑ. At the edge's own wavevector, the next band of its spin lies 0.25 eV lower. Among the states within 0.1 eV of the edge, that vertical distance falls to about 0.04 eV.", "The magnetic cell is twice as large as the crystal's primitive cell. That folds the bands, so the next band can be the same one, brought from another wavevector.", "With a gap under 0.1 eV the masses are unsure, since a slight error in the levels could close it, or change a light mass greatly."]}, "run_times": {"this_property": ["r²SCAN single point with band energies (16 atoms, 144 k-points, bands at 57 k-points, spin-polarised): 46 s on 16 vCPUs (AMD EPYC).", "r²SCAN single point with band energies, 6 runs (16 atoms, 144 k-points, spin-polarised): from 22 s (bands at 2 k-points) to 2.2 min (bands at 320 k-points) on 16 vCPUs (AMD EPYC), summing to 8.9 min.", "BoltzTraP2, band interpolation and Boltzmann transport (16 atoms, 16 bands, 629 irreducible k-points): 40 s on 4 vCPUs (AMD EPYC).", "Together these used 2.6 vCPU-hours."]}}